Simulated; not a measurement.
{"formula": "YIn(BO3)2", "space_group": "R-3", "property": "Bader charges", "method": {"name": "r²SCAN, with Bader's analysis of the density", "program": "our DFT code", "known_error": "In our tests on over 100 crystals, our DFT code's and VASP's mean charges of an element differed by 0.01 e in the median, and by about 0.3 e at most, in perchlorates, where our DFT code's match a calculation with all the electrons."}, "notes": ["A Bader charge is not an oxidation state: in a salt it's usually smaller, and in an alloy it also counts how the atoms share the space.", "Our own script averages the atoms' charges, and gives any maximum of the density on a bond between two like atoms of a non-metal or metalloid to those atoms.", "The remaining notes are on the crystal's structure and ground state.", "The gap in r²SCAN is typically 20 to 30% too narrow, by our tests."], "structure": {"cell": {"a": 4.903, "c": 16.107}, "sites": [["Y", "3a", 0, 0, 0], ["In", "3b", 0, 0, 0.5], ["B", "6c", 0, 0, 0.245], ["O", "18f", 0.0096, 0.2855, 0.2469]], "relaxed_in": "r²SCAN", "starting_structure": "a calculated one, made by putting other elements into a structure from the Materials Project or the Crystallography Open Database and relaxing it with the learned potential PET-OMat"}, "values": {"mean_charges_e": {"Y": 2.34, "In": 2.06, "B": 2.42, "O": -1.54}, "mean_basin_volumes_Å3": {"Y": 12.5, "In": 11.4, "B": 1.6, "O": 14.1}}, "ground_state": {"method": "r²SCAN", "program": "our DFT code", "energy_above_hull_meV_per_atom": 15, "magnetic_order": "none"}, "run_times": {"this_property": ["Our DFT code, r²SCAN single point with Bader charges (10 atoms, 432 k-points): 13 s on 4 vCPUs (AMD EPYC)."]}}